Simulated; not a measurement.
{"formula": "MgCd4Se5", "space_group": "I-4", "property": "point defect", "of": {"defect": "Li on Cd's site"}, "method": {"name": "r²SCAN+rVV10 supercell at one k-point, searched from several starting structures in PBEsol, corrected for its size, and set against HSE06's band edges", "program": "VASP 6.6.1, with our DFT code for the band edges and the permittivity, and pydefect 0.10.1 for the correction", "known_error": "Twenty-four acceptors' levels were 0.26 eV from measured ones on average, and mostly too deep, and localised holes were up to 0.8 eV too deep; formation energies were 0.5 eV off for Schottky and Frenkel pairs, nearly all in halides, and a like calculation of neutral oxygen vacancies was 0.8 eV off."}, "notes": ["Charges from +1 to −1 were calculated, in a supercell of 50 atoms whose images lie 9.6 Å apart. There, at one mean-value k-point, away from Γ, VASP relaxed nine defect structures with PBEsol, and then, with r²SCAN+rVV10, the best at each charge that the defect held. A relaxation stops, often at its first step in the second functional, once it is predicted to gain under 4 meV more in the first or 8 meV in the second, and that gain is counted. One that runs out of steps may have up to 50 meV left. The size correction (after Kumagai and Oba) uses a static permittivity of 9.0.", "The remaining notes are on the crystal's structure and ground state.", "The gap in r²SCAN+rVV10 is typically 20 to 30% too narrow, by our tests."], "caution": "Some of these results are doubtful; see the notes after them.", "values": {"host_band_gap_eV": 1.94, "stable_charges": [1, 0, -1], "transition_levels": [{"charges": "+1/0", "above_valence_band_eV": null, "below_conduction_band_eV": null}, {"charges": "0/-1", "above_valence_band_eV": 0.29, "below_conduction_band_eV": 1.65}], "formation_energy_with_fermi_level_at_valence_band_top_eV": {"+1": 1.08, "0": 1.1, "-1": 1.39}, "formation_energy_with_fermi_level_in_mid_gap_eV": 0.42, "growth_for_these_energies": {"favours_the_defect": "most", "chemical_potentials_from_elements_at_0_K_eV": {"Li": -2.1, "Cd": -1.39}, "in_equilibrium_with": ["the phases into which the crystal would decompose, in its place", "solid CdSe from the Materials Project", "solid MgSe from the Materials Project", "solid Li₂Se from the Materials Project", "solid MgSe₂ from the Materials Project"]}, "unpaired_electrons": {"+1": 0, "0": 1, "-1": 0}}, "structure": {"cell": {"a": 9.589, "c": 6.065}, "sites": [["Mg", "2a", 0, 0, 0], ["Cd", "8g", 0.1003, 0.2984, 0.5008], ["Se", "2c", 0, 0.5, 0.25], ["Se", "8g", 0.0973, 0.8044, 0.757]], "relaxed_in": "r²SCAN+rVV10", "starting_structure": "a calculated one, made by putting other elements into a structure from the Materials Project or the Crystallography Open Database and relaxing it with the learned potential PET-OMat"}, "ground_state": {"method": "r²SCAN+rVV10", "program": "our DFT code", "energy_above_hull_meV_per_atom": 6, "magnetic_order": "none"}, "notes_on_the_results": {"notes": ["Aligned by the mean electrostatic potential, HSE06's valence-band top lies 0.28 eV below r²SCAN+rVV10's, and its conduction-band bottom 0.21 eV above r²SCAN+rVV10's, whose gap is 1.44 eV with the supercell's settings. Unless it is said below, a deep level stays put while those edges move, so its depth changes by that edge's shift.", "The level (+1/0) isn't settled, since if the localised hole comes out too deep, it comes out too near the valence band. The crossing (+1/−1) doesn't depend on that, and lies 0.15 eV above the valence-band top. At the level (0/−1) the hole is localised on a single Se (one with 3 Cd and 1 Li neighbours). Its energy is taken from the orbital that it empties, in the distorted cell with that orbital filled, since r²SCAN would spread it out, and moves with the valence-band top from r²SCAN to HSE06. In our tests holes that spread this far over their neighbours came out 0.2 to 0.3 eV too deep in a cell of the usual size. So this acceptor may really be shallow.", "At a charge of −1, it has 4 Se at 2.54 Å, where Cd had 4 Se at 2.64 Å. At a charge of +1, it has 4 Se at 2.42 to 2.56 Å, where Cd had 4 Se at 2.64 Å, and lies 0.5 Å off the site, and 2 Se atoms have moved 0.9 to 1.0 Å off their sites, and two Se have formed a bond of 2.43 Å. At a charge of 0 the defect has the localised hole. 45% of its orbital is on one Se, with 8% on another Se nearby. The first Se's bond to Li, of 2.54 Å, lengthens by 0.37 Å, and its 3 bonds to Cd, of 2.61 Å, lengthen by between 0.04 and 0.07 Å. The Se moves 0.28 Å relative to those neighbours.", "These energies put the crystal 6 meV per atom above its competing phases of other formulas, which is within the functional's error, so it is taken as level with them, which narrows the chemical potentials' range or fixes them.", "The following capture's numbers are only for information, and aren't settled, since the carrier is loosely trapped, and in GaN such a one's emission came out 0.8 eV too low. At a charge of 0 the defect can capture an electron from the conduction-band bottom, which frees 1.65 eV. The atoms then move, by 3.8 amu^½ Å in mass-weighted distance, and give 0.33 eV to phonons, so the emission peaks at 1.31 eV. Of that relaxation, 0.08 eV is the correction for the cell's size, mostly for the ions' polarisation beyond it. The motion and its forces are only those within the cell. By the forces that set off that motion, the phonons' mean energy is 22 meV, and so the Huang–Rhys factor is 15. That makes the band 0.20 eV wide at half its height in the cold, and 0.32 eV at 300 K. The two states' parabolas cross 1.3 eV up, which is the classical barrier to capture without light. Any error in HSE06's gap passes into these energies.", "These numbers aren't settled, and are only for information. Counted from the valence-band top, the runs put the level (+1/0) at 0.01 eV.", "With the Fermi level less than 0.55 eV below the conduction-band bottom its energy is below zero, so it would form until it had pushed the Fermi level back.", "The charge 0 is stable by only 0.14 eV, which is within this method's error, so it may not be stable at all. This Li has no valence electron left to give once the defect's charge is −1, so at +1 the further holes are on the host's atoms. Only the nearest neighbours are listed, so longer bonds may be left out."]}, "run_times": {"this_property": ["Our DFT code, r²SCAN single point, 2 runs (10 atoms): 7 s (32 k-points) and 14 s (160 k-points) on 4 vCPUs (AMD EPYC).", "Our DFT code, r²SCAN single point with band energies, 2 runs (10 atoms, 32 k-points): 7 s (bands at 3 k-points) and 23 s (bands at 45 k-points) on 4 vCPUs (AMD EPYC).", "Our DFT code, HSE06 single point (10 atoms, 45 k-points): 44 s on 16 vCPUs (Intel Xeon).", "Our DFT code, r²SCAN single point with band energies (10 atoms, 81 k-points, bands at 4 k-points): 11 s on 4 vCPUs (AMD EPYC).", "Our DFT code, r²SCAN DFPT Γ-point phonons, permittivity and Born charges with their ground state (10 atoms, 48 k-points, 192-point k-mesh for the density and further k-points of its own for the field's response): 6.6 min on 4 vCPUs (Intel Xeon Platinum 8488C).", "pydefect, finite-size charge corrections, 15 runs: 2 to 4 s each on 4 vCPUs, summing to 34 s.", "Its runs, timed or not, include those on the perfect crystal, and any on an element, but not those behind its hull of competing phases."]}}